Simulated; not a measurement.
{"formula": "MgCoP2O7", "space_group": "C2", "property": "Bader charges", "method": {"name": "r²SCAN+U (U = 2.3 eV on Co), with Bader's analysis of the density", "program": "our DFT code", "known_error": "In our tests on over 100 crystals, our DFT code's and VASP's mean charges of an element differed by 0.01 e in the median, and by about 0.3 e at most, in perchlorates, where our DFT code's match a calculation with all the electrons."}, "notes": ["Sites are numbered by element in the order of the structure's list, and are given only where an element's atoms differ by 0.05 e or more.", "A Bader charge is not an oxidation state: in a salt it's usually smaller, and in an alloy it also counts how the atoms share the space.", "Our own script averages the atoms' charges, and gives any maximum of the density on a bond between two like atoms of a non-metal or metalloid to those atoms.", "The remaining notes are on the crystal's structure and ground state.", "In our tests on oxides, the gap in r²SCAN with a U missed measured ones by 0.5 eV on average, and was about as often too wide as too narrow.", "r²SCAN+U can choose the wrong magnetic order, or give one to a crystal that really has none."], "structure": {"cell": {"a": 6.492, "b": 8.298, "c": 4.509, "beta": 103.4}, "sites": [["Mg", "2a", 0, 0, 0], ["Co", "2a", 0, 0.6224, 0], ["P", "4c", 0.2183, 0.3165, 0.4072], ["O", "2b", 0, 0.3363, 0.5], ["O", "4c", 0.1212, 0.8126, 0.2872], ["O", "4c", 0.2154, 0.1629, 0.2242], ["O", "4c", 0.2364, 0.4671, 0.2195]], "relaxed_in": "r²SCAN+U (U = 2.3 eV on Co)", "starting_structure": "a calculated one from the Materials Project"}, "values": {"mean_charges_e": {"Mg": 1.79, "Co": 1.5, "P": 3.91, "O": -1.59}, "charges_of_unlike_sites_e": {"O1": -1.65, "O2": -1.58, "O3": -1.59, "O4": -1.56}, "mean_basin_volumes_Å3": {"Mg": 4.8, "Co": 10.1, "P": 2.6, "O": 14.0}}, "ground_state": {"method": "r²SCAN+U", "program": "our DFT code", "energy_above_hull_meV_per_atom": 5, "magnetic_order": "antiferromagnetic"}, "run_times": {"this_property": ["Our DFT code, r²SCAN+U single point with Bader charges (22 atoms, 180 k-points, spin-polarised): 31 s on 16 vCPUs (AMD EPYC)."]}}